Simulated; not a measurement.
{"formula": "La2BiCuS5", "space_group": "Pnma", "property": "large polarons", "method": {"name": "r²SCAN, by Fröhlich's model and Feynman's solution of it, from the band masses, the Born charges and the vibrations at Γ", "program": "dft", "known_error": "In our tests on six simple semiconductors and halides, the electrons' coupling lay within 20% of the value that follows from measurements in five (listed by Devreese, arXiv:cond-mat/0004497) and was half of it in CuCl (whose measured phonon we took from memory), and holes, edges of d or f bands and compounds of Pb, Bi or Po weren't tested."}, "notes": ["Spin–orbit coupling is left out. Where an edge is made of the levels of Bi, other than s levels, it can change that carrier's mass severalfold, and the other values change with the mass.", "Masses are in electron masses, at the polar phonons' energy from each band edge, and α is the Fröhlich coupling. The model leaves out short-range forces, which can trap a carrier whatever its α.", "The remaining notes are on the crystal's structure and ground state.", "r²SCAN puts Cu's and Ag's filled d levels too high, so such a compound's gap is typically 0.6 to 1.1 eV too narrow, and can close."], "caution": "Some of these results are doubtful; see the notes after them.", "structure": {"cell": {"a": 12.06, "b": 3.998, "c": 17.075}, "sites": [["La", "4c", 0.0352, 0.25, 0.1733], ["La", "4c", 0.3741, 0.25, 0.0971], ["Bi", "4c", 0.2996, 0.25, 0.8629], ["Cu", "4c", 0.4099, 0.25, 0.4972], ["S", "4c", 0.0102, 0.25, 0.7017], ["S", "4c", 0.0854, 0.25, 0.9262], ["S", "4c", 0.106, 0.25, 0.4687], ["S", "4c", 0.2624, 0.25, 0.2655], ["S", "4c", 0.3087, 0.25, 0.6095]], "relaxed_in": "r²SCAN", "starting_structure": "a calculated one from the Materials Project"}, "values": {"electron_frohlich_coupling": 2.51, "electron_polaron_binding_meV": 79, "electron_polaron_mass_m_e": null, "hole_frohlich_coupling": 1.68, "hole_polaron_binding_meV": 53, "hole_polaron_mass_m_e": 1.9, "mean_longitudinal_polar_phonon_meV": 31}, "ground_state": {"method": "r²SCAN", "program": "dft", "energy_above_hull_meV_per_atom": 0, "magnetic_order": "none"}, "notes_on_the_results": {"notes": ["ε∞ is 9.23 and ε₀ is 27.8, and 1/ε∞ − 1/ε₀, as a mean over directions, is 0.0722. The longitudinal polar modes that screen most lie between 22 and 36 meV.", "Electrons, at Γ: the conductivity mass is 1.8, and α uses ⟨√m⟩² = 2.6. Summed over the polar modes, α is 2.51, and with a mean phonon of 31 meV the length √(ħ/2mω) is 6.9 Å. The polaron is bound by 79.4 meV, and its mass is 3.3. With the band's anisotropy, the coupling adds to the polaron's mass, to first order, as α = 2.98 would in a round band. By direction and band, the masses run from about 1.3 to 7.6 or more, so one mass stands for them only roughly. The band is no ellipsoid, and by a rough estimate its warping could change the polaron's mass by over a fifth. So the polaron's mass counts as no value.", "Holes, at Γ: the conductivity mass is 1.3, and α uses ⟨√m⟩² = 1.2. Summed over the polar modes, α is 1.68, and with a mean phonon of 31 meV the length √(ħ/2mω) is 10.3 Å. The polaron is bound by 52.6 meV, and its mass is 1.9.", "Each band within 0.12 eV of an edge is calculated out to 0.4 Å⁻¹ from it, and interpolated smoothly between the calculated directions. The conductivity mass is from the carriers' mean squared speed in those bands, by Boltzmann's weights. Their kT is set to two fifths of the phonons' energy, so that a parabolic band's current would be carried at that energy.", "For the coupling and the range of masses, a band is taken as a parabola in each direction, which understates α and the polaron's mass where it flattens further out. Where it doesn't reach the phonons' energy, the parabola is fitted where it comes nearest to that, and is rough. In the coupling, a split-off band counts by its Boltzmann factor at 300 K, or is left out if it's over 0.04 eV away and flat in some direction. A polaron's mass is the conductivity mass times the factor that Feynman's whole solution gives for the ellipsoid that best fits its band.", "With so narrow a calculated gap, ε∞ and a light band's mass can be far off, and the polarons' values with them."]}, "run_times": {"this_property": ["r²SCAN DFPT Γ-point phonons, permittivity and Born charges with their ground state (36 atoms, 32 k-points, further k-points of its own for the field's response): 15 s on one H100 GPU.", "r²SCAN single point with band energies (36 atoms, 12 k-points, bands at 56 k-points): 44 s on 16 vCPUs (AMD EPYC).", "Together these used 12 vCPU-minutes and 15 s of an H100."]}}